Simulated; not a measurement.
{"formula": "AuSn", "space_group": "P6_3/mmc", "property": "vacancy", "of": {"defect": "Sn vacancy", "charge": 0}, "method": {"name": "r²SCAN supercell, relaxed in a fixed cell", "program": "dft", "known_error": "In 25 pure metals the vacancy's energy was 0.3 eV from the measured one on average and up to 1.1 eV off; no alloy or metallic compound was checked, and of magnetic compounds only two oxides, whose O vacancies were 0.3 and 0.9 eV too high."}, "notes": ["It is in a supercell of 48 atoms that repeats every 10.4 Å.", "Its cell was run without spin, so no moment was looked for.", "In the compound the chemical potential of Sn is at most its element's, and wherever it is lower, the vacancy costs less by as much.", "The values leave out spin–orbit coupling."], "values": {"formation_energy_with_its_atom_put_in_its_element_eV": 0.95, "the_same_with_no_atom_moved_eV": 1.13, "element_as": "grey Sn (space group Fd-3m)", "change_of_net_moment_muB": null}, "structure": {"cell": {"a": 4.355, "c": 5.602}, "sites": [["Au", "2a", 0, 0, 0], ["Sn", "2c", "1/3", "2/3", 0.25]], "relaxed_in": "r²SCAN", "starting_structure": "a measured one from the Crystallography Open Database"}, "ground_state": {"method": "r²SCAN", "program": "dft", "energy_above_hull_meV_per_atom": 0, "magnetic_order": "none"}, "notes_on_the_results": {"notes": ["Relaxing moves the nearest atoms: 6 Au by 0.04 Å inwards on average.", "A learned potential (PET-OMat) gave DFT its first guess. It also pushed the atoms around this vacancy to look for other minima, and the lowest that it reached in that way led DFT to the same energy as another starting structure."]}, "run_times": {"this_property": ["The learned potential PET-OMat, relaxations of a supercell with a vacancy (47 atoms, 1 defect position): 28 s on 16 vCPUs (AMD EPYC).", "r²SCAN relaxation in a fixed cell, 3 runs (3×3×3 k-mesh): from 5.3 min (48 atoms, 4 steps) to 9.8 min (47 atoms, 6 steps) on 16 vCPUs, summing to 21 min.", "r²SCAN single point, 2 runs (4 atoms): 3 s (324 k-points) and 8 s (1,536 k-points) on 4 vCPUs (AMD EPYC).", "r²SCAN single point, 2 runs (47 atoms): 31 s (3×3×3 k-mesh) and 2.8 min (128 k-points) on 16 vCPUs (AMD EPYC).", "Together these used 6.6 vCPU-hours.", "Its runs, timed or not, include those on the perfect crystal, but not any shared ones behind its element's energy."]}}